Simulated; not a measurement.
{"formula": "PbMnIn2I6", "space_group": "R3", "property": "Bader charges", "method": {"name": "r²SCAN+U+rVV10 (U = 1.7 eV on Mn), with Bader's analysis of the density", "program": "our DFT code", "known_error": "In our tests on over 100 crystals, our DFT code's and VASP's mean charges of an element differed by 0.01 e in the median, and by about 0.3 e at most, in perchlorates, where our DFT code's match a calculation with all the electrons."}, "notes": ["A Bader charge is not an oxidation state: in a salt it's usually smaller, and in an alloy it also counts how the atoms share the space.", "Our own script averages the atoms' charges, and gives any maximum of the density on a bond between two like atoms of a non-metal or metalloid to those atoms.", "The values leave out spin–orbit coupling.", "The remaining notes are on the crystal's structure and ground state.", "In our tests on five chlorides and bromides, the gap in r²SCAN with a U was up to 1.5 eV too narrow.", "With spin–orbit coupling a gap in r²SCAN+U+rVV10 is usually too narrow, so it needn't be nearer the real one than the gap without.", "r²SCAN+U+rVV10 can choose the wrong magnetic order, or give one to a crystal that really has none."], "caution": "The crystal's structure or ground state is in some doubt; see the notes after the results.", "structure": {"cell": {"a": 8.304, "c": 20.402}, "sites": [["Pb", "3a", 0, 0, 0], ["Mn", "3a", 0, 0, 0.4983], ["In", "3a", 0, 0, 0.2869], ["In", "3a", 0, 0, 0.7919], ["I", "9b", 0.0129, 0.4108, 0.2407], ["I", "9b", 0.0803, 0.719, 0.0789]], "relaxed_in": "r²SCAN+U+rVV10 (U = 1.7 eV on Mn)", "starting_structure": "a calculated one from the Alexandria database"}, "values": {"mean_charges_e": {"Pb": 1.02, "Mn": 1.22, "In": 0.66, "I": -0.59}, "mean_basin_volumes_Å3": {"Pb": 26.5, "Mn": 13.7, "In": 34.8, "I": 49.1}}, "ground_state": {"method": "r²SCAN+U+rVV10", "program": "our DFT code", "energy_above_hull_meV_per_atom": 75, "magnetic_order": "antiferromagnetic"}, "notes_on_the_results": {"notes": ["The remaining notes are on the crystal's structure and ground state.", "The ground state's band edges weren't searched for again with spin–orbit coupling, so its gap with that may be too wide."]}, "run_times": {"this_property": ["Our DFT code, r²SCAN+U+rVV10 single point with Bader charges (20 atoms, 64 k-points, spin-polarised): 5.3 min on 16 vCPUs (Intel Xeon)."]}}